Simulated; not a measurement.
{"formula": "Rb3Li2VF9", "space_group": "C2/m", "property": "band gap", "method": {"name": "HSE06, without phonons or spin–orbit coupling", "program": "dft", "known_error": "In our tests on 44 magnetic insulators of 3d metals, HSE06 missed the measured gap, mostly an edge of absorption, by 0.7 eV on average, and was usually too wide."}, "notes": ["Excitations within a partly filled d shell can absorb light far below this gap.", "Coordinates of k are in the reciprocal axes of the conventional cell.", "The remaining notes are on the crystal's structure and ground state.", "r²SCAN+U can choose the wrong magnetic order, or give one to a crystal that really has none.", "A U can give moments to a compound with one d electron that really has none, as it does the metal SrVO₃, and VO₂, whose ions really pair.", "With a U, an order of the d orbitals can distort a crystal far more than it really does."], "caution": "The crystal's structure or ground state is in some doubt; see the notes after the results.", "structure": {"cell": {"a": 10.197, "b": 5.862, "c": 7.415, "beta": 90.76}, "sites": [["Rb", "2a", 0, 0, 0], ["Rb", "4i", 0.3317, 0, 0.6872], ["Li", "4i", 0.3339, 0, 0.0947], ["V", "2c", 0, 0, 0.5], ["F", "2b", 0, 0.5, 0], ["F", "4e", 0.25, 0.25, 0], ["F", "4i", 0.15, 0, 0.3579], ["F", "8j", 0.0728, 0.2257, 0.6421]], "relaxed_in": "r²SCAN+U (U = 1 eV on V)", "starting_structure": "a calculated one from the Alexandria database"}, "values": {"band_gap_eV": 3.35, "gap_type": "direct", "valence_top_at": "zone-boundary point k = (1, 0, −0.5)", "conduction_bottom_at": "zone-boundary point k = (1, 0, −0.5)", "least_direct_gap_eV": 3.35, "sizes_of_the_largest_moments_within_atomic_spheres_μB": {"V": 0.78}}, "ground_state": {"method": "r²SCAN+U", "program": "dft", "energy_above_hull_meV_per_atom": 21, "band_gap_eV": 1.46, "magnetic_order": "ferromagnetic", "kind_of_order_is_decided_in_this_method": false}, "notes_on_the_results": {"notes": ["Both edges belong to the majority spin.", "The remaining notes are on the crystal's structure and ground state.", "The crystal's relaxation began in space group P-3m1 with 15 atoms in the primitive cell, and didn't keep that symmetry.", "The magnetic order is undecided, since the lowest states are too close to rank with confidence."]}, "run_times": {"this_property": ["HSE06 single point with band energies (15 atoms, 36 k-points, bands at 4 k-points, spin-polarised): 38 s on 16 vCPUs (Intel Xeon)."]}}